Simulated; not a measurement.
{"formula": "BaAlH4I", "space_group": "C2/m", "property": "spin–orbit splittings at the band edges", "method": {"name": "r²SCAN with spin–orbit coupling", "program": "dft", "known_error": "In our tests on 11 semiconductors with no atom heavier than tellurium, r²SCAN's split-off energies were typically 5% under the measured ones (in Carrier and Wei, arXiv:cond-mat/0403409), while its gaps are usually too narrow, and its spin splittings have had only one test against measurement (Sakano et al., arXiv:1205.3005)."}, "notes": ["The bands, and so the gap, were made self-consistent with spin–orbit coupling, with no atom moved.", "The crystal has an inversion, which with time reversal keeps every level twofold, so no band's spins are split.", "Coordinates of k are in the reciprocal axes of the conventional cell.", "The remaining notes are on the crystal's structure and ground state.", "The gap in r²SCAN is typically 20 to 30% too narrow, by our tests."], "values": {"r²SCAN_gap_without_the_coupling_eV": 3.5, "r²SCAN_gap_with_the_coupling_eV": 3.41, "valence_top_at": "zone-boundary point k = (0, 0, 0.5)", "conduction_bottom_at": "Γ", "valence_spin_splitting_meV": 0, "valence_spin_splitting_coefficient_α_eV_Å": 0, "conduction_spin_splitting_meV": 0, "conduction_spin_splitting_coefficient_α_eV_Å": 0}, "structure": {"cell": {"a": 12.991, "b": 6.585, "c": 6.629, "beta": 90.96}, "sites": [["Ba", "4i", 0.23, 0, 0.2768], ["Al", "4i", 0.0849, 0, 0.7239], ["H", "4i", 0.0371, 0, 0.3184], ["H", "4i", 0.1124, 0, 0.9606], ["H", "8j", 0.14, 0.1931, 0.6119], ["I", "4i", 0.3661, 0, 0.8143]], "relaxed_in": "r²SCAN", "starting_structure": "a calculated one from the Alexandria database"}, "ground_state": {"method": "r²SCAN", "program": "dft", "energy_above_hull_meV_per_atom": 28, "magnetic_order": "none"}, "notes_on_the_results": {"notes": ["Without the coupling, neither edge is a threefold level that lies clear of the other bands, so no split-off energy is given."]}, "run_times": {"this_property": ["r²SCAN+SOC single point with band energies (14 atoms, 36 k-points, with a search for the band edges over many further k-points): 9 s on 16 vCPUs (Intel Xeon)."]}}